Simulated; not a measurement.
{"formula": "Fr2LiEuBr6", "space_group": "Fm-3m", "property": "electric field gradients and quadrupole couplings", "method": {"name": "r²SCAN+rVV10", "program": "dft", "known_error": "In our tests on 74 crystals, none a known magnet or with a U, 83 quadrupole couplings lay typically 10% from the measured ones, but small ones can be far off, and in four salts with nearly degenerate d orbitals Fe's Mössbauer splittings were mostly 1.6 to 3 times too large."}, "notes": ["The gradients are for atoms at rest. Vzz is the tensor's principal value of largest size. A coupling is the size of eQVzz/h, for the isotope's tabulated quadrupole moment Q (Stone, IAEA, INDC(NDS)-0833, 2021).", "Spin–orbit coupling is left out, which can move the gradients at and beside Eu. In our tests it moved some heavy elements' by next to nothing, and Bi's in Bi₂Se₃ by over half.", "We haven't compared a gradient at Fr with measurement, so the known error doesn't cover it.", "The gradients are those of the magnetic state, whose order, uneven filling of the orbitals or slight distortion can give a site a gradient or an asymmetry that the structure's symmetry forbids. Where it makes a site's atoms differ, the largest is given. An NQR line leaves out the hyperfine field of that order, which would split it.", "The remaining notes are on the crystal's structure and ground state.", "Nearly all the compounds of Fr from which the hull is built are copies of like elements' compounds, so a missing competing phase is likelier than usual.", "r²SCAN puts Eu's filled 4f levels too high, which narrows the gap of a compound of divalent Eu or closes it, and its volume can be 5% too small. It also binds trivalent Eu too weakly, by about 0.6 eV for each Eu atom beyond its usual error, in our test against measurement.", "Beside the open 4f shell of trivalent Ce, Eu or Yb, the gap in r²SCAN+rVV10 usually opens at the 4f levels, and was 4 to 8 times too narrow in our tests on five oxides.", "r²SCAN+rVV10 can choose the wrong magnetic order, or give one to a crystal that really has none."], "caution": "The crystal's structure or ground state is in some doubt; see the notes after the results.", "structure": {"cell": {"a": 11.102}, "sites": [["Fr", "8c", 0.25, 0.25, 0.25], ["Li", "4a", 0, 0, 0], ["Eu", "4b", 0.5, 0.5, 0.5], ["Br", "24e", 0.2445, 0, 0]], "relaxed_in": "r²SCAN+rVV10", "starting_structure": "a guess, made by putting other elements into another crystal's structure, with its cell estimated from like compounds, by learned potentials and a fit to DFT's volumes"}, "values": {"sites": {"Fr": {"Vzz_1e21_V_per_m2": -0.47, "asymmetry": 0.0}, "Li": {"Vzz_1e21_V_per_m2": 0.0}, "Eu": {"Vzz_1e21_V_per_m2": null}, "Br": {"Vzz_1e21_V_per_m2": 10.5, "asymmetry": 0.22, "Vzz_axis": "at 15° to its shortest bond (to Li)", "isotope": "79Br", "quadrupole_coupling_size_MHz": 78.2, "highest_NQR_line_MHz": 39.4}}}, "ground_state": {"method": "r²SCAN+rVV10", "program": "dft", "energy_above_hull_meV_per_atom": 0, "magnetic_order": "antiferromagnetic"}, "notes_on_the_results": {"notes": ["In 10²¹ V/m², Vzz comes out as +0.1 (asymmetry 0.00) at Eu. That isn't given as a value, since the f shell isn't half full, and this calculation can't be relied on for which of its orbitals are filled.", "By Löwdin's projections, Br's p orbital along the axis of Vzz holds 1.78 electrons, and the two across it 1.88 each on average. These counts move charge from anions to cations, so they compare only between sites with like neighbours, and to about 0.03 electron. In our tests an imbalance of under 0.2 electron followed the gradient poorly.", "The remaining notes are on the crystal's structure and ground state.", "Its Eu has a moment of about 6 μB, which marks it as trivalent, or nearly so. The real trivalent ion has no moment in its ground state, since its orbital moment, which is left out here, cancels its spin. r²SCAN+rVV10 also puts its one empty majority-spin 4f level at or just above the Fermi level, which closes any real gap or makes it far too narrow.", "The spins lie 7.8 Å or more apart and hardly couple, so they would be paramagnetic at all but the lowest temperatures.", "A distortion to a lower symmetry strains the crystal by up to 1.2%, which is averaged out in the structure that is given."]}, "run_times": {"this_property": ["r²SCAN+rVV10 single point with electric field gradients (20 atoms, 64 k-points, spin-polarised): 2.5 min on 16 vCPUs (Intel Xeon).", "r²SCAN+rVV10 single point (20 atoms, 64 k-points, spin-polarised): 2.1 min on 16 vCPUs (Intel Xeon).", "Together these used 74 vCPU-minutes."]}}